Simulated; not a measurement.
{"formula": "YScIn2O6", "space_group": "R3", "property": "infrared spectrum", "method": {"name": "r²SCAN, from the harmonic vibrations at Γ and the Born charges", "program": "dft", "known_error": "In our tests of r²SCAN on 200 measured infrared and Raman lines of 41 crystals, half of the frequencies were within 1.6% and nine in ten within 7%, soft ones worst, but no intensity was compared with a measurement."}, "notes": ["By symmetry, the optical modes are 9A + 9E, seen in both Raman and infrared spectra.", "Only a few kinds of bond are examined in naming a mode's motion, so it may also stretch others.", "The lines are at their harmonic, transverse frequencies. Stability away from Γ wasn't calculated. Intensities are areas, averaged over directions and for a mole of the formula as it's written. A relative one has the largest as 100. Brackets give the direction of the field that is absorbed. Only the main shares of the kinetic energy are given.", "The remaining notes are on the crystal's structure and ground state.", "The gap in r²SCAN is typically 20 to 30% too narrow, by our tests."], "structure": {"cell": {"a": 5.528, "c": 14.673}, "sites": [["Y", "3a", 0, 0, 0], ["Sc", "3a", 0, 0, 0.493], ["In", "3a", 0, 0, 0.281], ["In", "3a", 0, 0, 0.7845], ["O", "9b", 0.0136, 0.7191, 0.391], ["O", "9b", 0.0309, 0.3575, 0.5541]], "relaxed_in": "r²SCAN", "starting_structure": "a calculated one from the Alexandria database"}, "values": {"infrared_active_lines": 18, "strongest_line_cm-1": 399, "its_intensity_km_per_mol": 3098, "total_intensity_km_per_mol": 8643, "highest_polar_longitudinal_frequency_cm-1": 641, "lines": [{"frequency_cm-1": 141, "symmetry": "A (∥ c)", "relative_intensity": 0, "raman_active": true, "kinetic_energy": "In 68%, Y 23%"}, {"frequency_cm-1": 176, "symmetry": "E (⊥ c)", "relative_intensity": 0, "raman_active": true, "kinetic_energy": "In 78%, Y 17%"}, {"frequency_cm-1": 188, "symmetry": "A (∥ c)", "relative_intensity": 0, "raman_active": true, "kinetic_energy": "In 48%, Y 32%, Sc 15%"}, {"frequency_cm-1": 199, "symmetry": "E (⊥ c)", "relative_intensity": 0, "raman_active": true, "kinetic_energy": "Y 45%, In 40%"}, {"frequency_cm-1": 247, "symmetry": "A (∥ c)", "relative_intensity": 39, "raman_active": true, "kinetic_energy": "O 61%, Y 19%, In 18%"}, {"frequency_cm-1": 262, "symmetry": "E (⊥ c)", "relative_intensity": 14, "raman_active": true, "kinetic_energy": "O 54%, Sc 24%"}, {"frequency_cm-1": 270, "symmetry": "E (⊥ c)", "relative_intensity": 5, "raman_active": true, "kinetic_energy": "O 85%"}, {"frequency_cm-1": 304, "symmetry": "E (⊥ c)", "relative_intensity": 47, "raman_active": true, "kinetic_energy": "O 60%, Sc 37%"}, {"frequency_cm-1": 317, "symmetry": "A (∥ c)", "relative_intensity": 20, "raman_active": true, "kinetic_energy": "Sc 61%, O 21%"}, {"frequency_cm-1": 364, "symmetry": "A (∥ c)", "relative_intensity": 0, "raman_active": true, "kinetic_energy": "O 96%"}, {"frequency_cm-1": 382, "symmetry": "E (⊥ c)", "relative_intensity": 14, "raman_active": true, "kinetic_energy": "O 89%", "motion": "stretches In–O"}, {"frequency_cm-1": 399, "symmetry": "E (⊥ c)", "relative_intensity": 100, "raman_active": true, "kinetic_energy": "O 90%", "motion": "stretches In–O and Sc–O"}, {"frequency_cm-1": 434, "symmetry": "A (∥ c)", "relative_intensity": 18, "raman_active": true, "kinetic_energy": "O 97%", "motion": "stretches Sc–O"}, {"frequency_cm-1": 469, "symmetry": "E (⊥ c)", "relative_intensity": 10, "raman_active": true, "kinetic_energy": "O 96%"}, {"frequency_cm-1": 481, "symmetry": "A (∥ c)", "relative_intensity": 10, "raman_active": true, "kinetic_energy": "O 98%", "motion": "stretches In–O"}, {"frequency_cm-1": 549, "symmetry": "E (⊥ c)", "relative_intensity": 0, "raman_active": true, "kinetic_energy": "O 97%", "motion": "stretches In–O"}, {"frequency_cm-1": 563, "symmetry": "A (∥ c)", "relative_intensity": 0, "raman_active": true, "kinetic_energy": "O 100%", "motion": "stretches In–O"}, {"frequency_cm-1": 611, "symmetry": "A (∥ c)", "relative_intensity": 0, "raman_active": true, "kinetic_energy": "O 100%", "motion": "stretches In–O"}]}, "ground_state": {"method": "r²SCAN", "program": "dft", "energy_above_hull_meV_per_atom": 58, "magnetic_order": "none"}, "notes_on_the_results": {"notes": ["The Born charges, as means over directions and each element's atoms, are 3.86 for Y, 3.84 for Sc, 3.35 for In and −2.40 for O. A line's dipole needn't follow from the mean Born charges, since their principal values run from −3.07 to −1.72 for O."]}, "run_times": {"this_property": ["r²SCAN DFPT Γ-point phonons, permittivity and Born charges with their ground state (10 atoms, 4×4×4 k-mesh, further k-points of its own for the field's response): 22 s on 16 vCPUs (AMD EPYC)."]}}